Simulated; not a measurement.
{"formula": "CuCrS2", "space_group": "R3m", "property": "relaxed structure and formation energy", "method": {"name": "r²SCAN", "program": "dft", "known_error": "On compounds other than oxides and halides in our tests, it missed measured formation enthalpies by 0.06 eV per atom and volumes by 1.6% on average. Its competing phases and elements may have used any of our builds. Put on one zero, their energies agreed within 0.13 meV per atom in nine of ten, but about one magnetic run in fifty ended in another state."}, "notes": ["A learned potential took the relaxation's first steps, and DFT finished it. No distortion of lower symmetry was looked for, except any that an order of spins or orbitals brings, so the crystal may be unstable against one.", "The hull is built from a list of measured and predicted phases of these elements, in the same method. Most of those were relaxed by a learned potential and then loosely by DFT, which in a few left the potential's cell as it was.", "In our tests the cohesive energies of 22 transition metals missed by 0.4 eV per atom on average, and a compound carries its elements' errors in proportion.", "A label such as S1 counts that element's sites, in the structure's order.", "The formation energy is relative to fcc Cu, antiferromagnetic bcc Cr and orthorhombic S₈.", "Its gap is called direct or indirect in the zone of the magnetic cell, which is twice as large as the crystal's primitive cell and folds its bands.", "r²SCAN can choose the wrong magnetic order, or give one to a crystal that really has none."], "caution": "Some of these results are doubtful; see the notes after them.", "values": {"formation_energy_eV_per_atom": -0.769, "energy_above_hull_meV_per_atom": 10, "cohesive_energy_eV_per_atom": 4.09, "band_gap_eV": 0.85, "gap_is_direct": false, "least_direct_gap_eV": 1.26, "density_g_per_cm3": 4.57, "volume_Å3_per_atom": 16.33, "magnetic_order": "antiferromagnetic", "kind_of_order_is_decided_in_this_method": true, "net_moment_μB_per_formula_unit": 0.0, "dimensions_of_bonding": 3, "is_polar": true, "nearest_neighbours_Å": {"Cu–S": 2.19, "Cr–S": 2.38}, "neighbours": {"Cu": "4 S (1 at 2.19 and 3 at 2.37 Å) and 1 Cr at 2.69 Å [CuS₄ tetrahedron, angles 95 to 121°]", "Cr": "6 S (3 at 2.38 and 3 at 2.50 Å) and 1 Cu at 2.69 Å [CrS₆ octahedron, angles 88 to 95°]", "S1": "3 Cu at 2.37 Å and 3 Cr at 2.50 Å", "S2": "1 Cu at 2.19 Å and 3 Cr at 2.38 Å"}, "shortest_distances_of_other_pairs_Å": {"Cu–Cu": 3.51, "Cr–Cr": 3.51}, "lowest_mixture_of_other_formulas": [{"formula": "CuCr2S4", "space_group": "Fd-3m", "share_of_atoms": 0.875, "formation_energy_eV_per_atom": -0.89, "structure_is_from": "the Materials Project"}, {"formula": "Cu", "share_of_atoms": 0.125}], "energy_above_that_mixture_meV_per_atom": 10}, "measured": ["Measured at 300 K: a = 3.481 Å and c = 18.697 Å (Engelsman et al., Journal of Solid State Chemistry, 1973; COD 9012113). The relaxed volume is 0.1% smaller. In the measured cell, the relaxed fractional coordinates put every atom within 0.06 Å of its measured place.", "The measured magnetic order of its Cr atoms is antiferromagnetic, in an incommensurate helix, at 10 K, by neutron diffraction, on a powder (Rasch et al., arXiv:0907.4850, 2009).", "The measured ordered moment of its Cr atoms is 2.37 μB, by neutron diffraction (quoted by Tewari et al., arXiv:1109.1071, 2011).", "The measured Néel temperature of its Cr atoms is 37.5 K, by magnetic susceptibility, on a powder (Rasch et al., arXiv:0907.4850, 2009).", "The measured Weiss temperature is −118.5 K, from the magnetic susceptibility, on a powder (Rasch et al., arXiv:0907.4850, 2009).", "The measured Debye temperature is 261 K, from the speeds of sound, on a polycrystal (Rahman et al., Journal of Physics: Energy, 2025).", "The measured thermal conductivity of the lattice is 1.1 W/(m K), at room temperature, by light-flash diffusivity, on a polycrystal (Rahman et al., Journal of Physics: Energy, 2025).", "The measured temperature of disordering is 675 K, where copper disorders over the tetrahedral holes (Engelsman et al., Journal of Solid State Chemistry, 1973).", "A real order can be non-collinear, or repeat over a longer distance than any of the few arrangements that are calculated.", "An ordered moment that is measured by neutrons includes the orbital part, and in an antiferromagnet is lowered by zero-point fluctuations of the spins, while a calculated one is the spin within a sphere.", "Measured on CrCuS2 (R3m): band gap 0.83 eV (nanostructure, UV-vis-NIR absorption).", "Measured on CrCuS2 (R3m): smallest direct gap 1.21 eV (nanostructure, UV-vis-NIR absorption).", "Measured: volume 16.35 Å³/atom (diffraction).", "Measured: volume 16.20 Å³/atom (4 K, diffraction)."], "structure": {"cell": {"a": 3.512, "c": 18.345}, "sites": [["Cu", "3a", 0, 0, 0], ["Cr", "3a", 0, 0, 0.1466], ["S", "3a", 0, 0, 0.4007], ["S", "3a", 0, 0, 0.8807]], "relaxed_in": "r²SCAN", "before_relaxation": {"source": "a measured one from the Crystallography Open Database", "space_group": "R3m", "cell": {"a": 3.481, "c": 18.697}, "sites": [["Cu", "3a", 0, 0, 0], ["Cr", "3a", 0, 0, 0.1481], ["S", "3a", 0, 0, 0.4056], ["S", "3a", 0, 0, 0.8824]]}}, "notes_on_the_results": {"notes": ["Through its 4 S, Cu shares a face with 1 Cr, and corners with 6 Cu (Cu–S–Cu 95°) and 9 Cr. Through its 6 S, Cr shares a face with 1 Cu, edges with 6 Cr, and corners with 9 Cu.", "Learned potentials relaxed some other structures of this formula and put them higher, and DFT didn't calculate them, so one may still be lower. Of those with another symmetry than this one, the nearest is in space group R-3m, and is estimated to lie about 35 meV per atom higher.", "The relaxed crystal is itself among the listed phases, one from the Materials Project, and the Materials Project or the COD lists a sample in its space group.", "Without a U, the gap in r²SCAN of a compound with moments on an open d shell can be several times too narrow."]}, "run_times": {"relaxation_and_ground_state": ["r²SCAN single point, 13 runs: from 7 s (4 atoms, 196 k-points, spin-polarised) to 32 s (16 atoms, 64 k-points, spin-polarised, light settings) on 4 vCPUs, summing to 4.0 min.", "r²SCAN single point, 3 runs (spin-polarised): from 8 s (8 atoms, 800 k-points) to 39 s (16 atoms, 400 k-points) on 16 vCPUs (AMD EPYC), summing to 77 s.", "r²SCAN relaxation (4 atoms, 338 k-points, spin-polarised, 5 steps): 14 s on 4 vCPUs (AMD EPYC).", "r²SCAN relaxation, 2 runs (16 atoms, spin-polarised): 17 s (64 k-points, 6 steps) and 19 s (80 k-points, 5 steps) on 16 vCPUs.", "r²SCAN single point with band energies, 3 runs (8 atoms, 800 k-points, spin-polarised): from 9 s (bands at 26 k-points) to 14 s (bands at 111 k-points) on 16 vCPUs (AMD EPYC), summing to 33 s.", "Together these used 56 vCPU-minutes."]}}